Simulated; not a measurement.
{"formula": "RbCa(CO3)F", "space_group": "P-62m", "property": "band gap", "method": {"name": "HSE06, without phonons or spin–orbit coupling, but for the values that name the coupling", "program": "dft"}, "values": {"band_gap_eV": 6.2, "gap_type": "direct", "valence_top_at": "Γ", "conduction_bottom_at": "Γ", "least_direct_gap_eV": 6.2, "band_gap_with_spin_orbit_eV": 6.2}, "structure": {"cell": {"a": 9.163, "c": 4.433}, "sites": [["Rb", "3f", 0.2812, 0, 0], ["Ca", "3g", 0.6125, 0, 0.5], ["C", "1b", 0, 0, 0.5], ["C", "2d", "1/3", "2/3", 0.5], ["O", "3g", 0.8599, 0, 0.5], ["O", "6k", 0.2054, 0.516, 0.5], ["F", "3f", 0.6157, 0, 0]], "relaxed_in": "r²SCAN", "starting_structure": "a measured one from the Crystallography Open Database"}, "ground_state": {"method": "r²SCAN", "program": "dft", "energy_above_hull_meV_per_atom": 0, "band_gap_eV": 5.01, "magnetic_order": "none"}, "notes_on_the_results": {"notes": ["Spin–orbit coupling doesn't change the gap in r²SCAN on this structure, and so is taken not to change HSE06's."], "on_the_method": {"known_error": "In our tests on 19 crystals other than halides to which it gave over 6 eV, HSE06 missed the measured gap, mostly an edge of absorption, by 0.65 eV on average, and was usually too narrow."}}, "run_times": {"this_property": ["HSE06 single point with band energies (21 atoms, 20 k-points, bands at 4 k-points): 26 s on 16 vCPUs (AMD EPYC).", "r²SCAN+SOC single point with band energies (21 atoms, 45 k-points, with a search for the band edges over many further k-points): 54 s on 16 vCPUs (AMD EPYC).", "Together these used 21 vCPU-minutes.", "Of these, the runs added for a study of the band edges with spin–orbit coupling (methods run: r²SCAN+SOC) used 14 vCPU-minutes.", "A calculation may also rest on runs that weren't added for it."]}}